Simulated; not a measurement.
{"formula": "Sc2Ir3Al9", "space_group": "C2/c", "property": "relaxed structure and formation energy", "method": {"name": "r²SCAN", "program": "dft", "known_error": "On alloys and other crystals with few anions or none in our tests, it missed measured formation enthalpies by 0.05 eV per atom and volumes by 1.5% on average. Its competing phases and elements may have used any of our builds. Put on one zero, their energies agreed within 0.13 meV per atom in nine of ten, but about one magnetic run in fifty ended in another state."}, "notes": ["A learned potential took the relaxation's first steps, and DFT finished it. No distortion of lower symmetry was looked for, except any that an order of spins or orbitals brings, so the crystal may be unstable against one.", "The values with spin–orbit coupling rest on a further run, with no atom moved. All the others leave it out.", "The hull is built from a list of measured and predicted phases of these elements, in the same method. Most of those were relaxed by a learned potential and then loosely by DFT, which in a few left the potential's cell as it was.", "In our tests the cohesive energies of 22 transition metals missed by 0.4 eV per atom on average, and a compound carries its elements' errors in proportion.", "The states at the Fermi level are averaged over about 0.1 eV.", "A label such as Ir1 counts that element's sites, in the structure's order.", "The formation energy is relative to hcp Sc (ferromagnetic in r²SCAN, unlike the real metal; the moments lower that metal by about 40 meV per Sc atom), fcc Ir and fcc Al."], "structure": {"cell": {"a": 12.896, "b": 7.428, "c": 10.215, "beta": 114.67}, "sites": [["Sc", "8f", 0.1687, 0.0833, 0.2497], ["Ir", "4c", 0.25, 0.25, 0], ["Ir", "8f", 0.0861, 0.2414, 0.5], ["Al", "4e", 0, 0.3675, 0.25], ["Al", "8f", 0.0583, 0.0818, 0.9243], ["Al", "8f", 0.1038, 0.4152, 0.0601], ["Al", "8f", 0.1061, 0.3129, 0.7481], ["Al", "8f", 0.2258, 0.4157, 0.426]], "relaxed_in": "r²SCAN", "before_relaxation": {"source": "a guess, made by putting other elements into a known structure and scaling its cell", "space_group": "C2/c", "cell": {"a": 12.92, "b": 7.428, "c": 10.238, "beta": 114.74}, "sites": [["Sc", "8f", 0.1693, 0.0828, 0.25], ["Ir", "4c", 0.25, 0.25, 0], ["Ir", "8f", 0.0862, 0.2416, 0.5005], ["Al", "4e", 0, 0.3646, 0.25], ["Al", "8f", 0.0578, 0.0805, 0.923], ["Al", "8f", 0.104, 0.4143, 0.0597], ["Al", "8f", 0.1068, 0.3127, 0.748], ["Al", "8f", 0.2258, 0.4151, 0.4252]]}}, "values": {"formation_energy_eV_per_atom": -0.896, "energy_above_hull_meV_per_atom": 0, "cohesive_energy_eV_per_atom": 5.31, "band_gap_eV": 0.0, "states_at_fermi_level_per_eV_per_atom": 0.33, "unenhanced_sommerfeld_coefficient_mJ_per_K2_per_mol_of_atoms": 0.77, "density_g_per_cm3": 6.79, "volume_Å3_per_atom": 15.88, "magnetic_order": "none", "formation_energy_with_spin_orbit_eV_per_atom": -0.89, "band_gap_with_spin_orbit_eV": 0.0, "states_at_fermi_level_with_spin_orbit_per_eV_per_atom": 0.33, "dimensions_of_bonding": 3, "is_polar": false, "nearest_neighbours_Å": {"Ir–Al": 2.49, "Sc–Al": 2.94}, "neighbours": {"Sc": "11 Al at 2.94 to 3.05 Å and 6 Ir at 3.35 to 3.42 Å", "Ir1 and Ir2": "8 Al at 2.49 to 2.61 Å and 4 Sc at 3.35 to 3.42 Å", "Al1 and Al4": "2 Ir at 2.49 to 2.51 Å, 6 Al at 2.72 to 2.80 Å and 2 Sc at 3.00 to 3.05 Å", "Al2": "3 Ir (1 at 2.50 and 2 at 2.58 Å), 6 Al (5 at 2.72 to 2.84 and 1 at 3.24 Å) and 3 Sc (1 at 2.97, 1 at 2.98 and 1 at 3.02 Å)", "Al3": "3 Ir (1 at 2.53, 1 at 2.60 and 1 at 2.61 Å), 5 Al (1 at 2.74, 3 at 2.78 and 1 at 2.80 Å) and 2 Sc at 3.03 Å", "Al5": "3 Ir (1 at 2.51, 1 at 2.57 and 1 at 2.58 Å), 5 Al at 2.72 to 2.84 Å and 3 Sc (1 at 2.94, 1 at 2.96 and 1 at 3.01 Å)"}, "lowest_mixture_of_other_formulas": [{"formula": "Sc6Ir7Al16", "space_group": "Fm-3m", "share_of_atoms": 0.452, "formation_energy_eV_per_atom": -0.948, "structure_is_from": "the Materials Project"}, {"formula": "ScIrAl5", "space_group": "P4/mmm", "share_of_atoms": 0.346, "formation_energy_eV_per_atom": -0.688, "structure_is_from": "OQMD"}, {"formula": "Ir8Al21", "space_group": "I4_1/a", "share_of_atoms": 0.203, "formation_energy_eV_per_atom": -0.795, "structure_is_by_analogy": true}], "energy_above_that_mixture_meV_per_atom": -69}, "notes_on_the_results": {"notes": ["Another structure of this formula, one built by analogy with a form of Tm₂Ir₃Al₉, in space group Cmcm, lies 1 meV per atom below the crystal, which counts as a tie, and has nearly the same volume.", "No lower state came from starting with parallel or opposed spins."]}, "run_times": {"relaxation_and_ground_state": ["The learned potential PET-MAD, first guess at the structure, which DFT may not use (28 atoms): 12 s on 4 vCPUs (AMD EPYC).", "r²SCAN single point, 11 runs: from 6 s (28 atoms, 3×3×3 k-mesh, spin-polarised) to 59 s (28 atoms, 72 k-points, spin-polarised, light settings) on 16 vCPUs, summing to 5.3 min.", "r²SCAN relaxation (28 atoms, 100 k-points, 4 steps): 30 s on 16 vCPUs (Intel Xeon).", "r²SCAN single point with band energies (28 atoms, 108 k-points, bands at 168 k-points): 14 s on 16 vCPUs (AMD EPYC).", "r²SCAN single point with density of states (28 atoms, 48 k-points, 384-point k-mesh for the density of states): 30 s on 16 vCPUs (Intel Xeon).", "r²SCAN+SOC single point with density of states (28 atoms, 48 k-points, 384-point k-mesh for the density of states): 95 s on 16 vCPUs (Intel Xeon).", "Together these used 2.2 vCPU-hours."]}}